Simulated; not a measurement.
{"subject": "A substitution in water: the B–O bond of F[B-:1](F)(F)[OH:2], attacked in water by HF, with 3 further water molecules", "context": "The etchant is met in dilute HF. Clusters and etchants are crossed systematically, so this needn't be a workable etch, and one step's rate isn't a film's etch rate.", "cluster_smiles": "F[B-:1](F)(F)[OH:2]", "etchant_smiles": "[FH:3]", "numbered_atoms": "1 is the centre, 2 leaves it, and 3 or an atom like it attacks. Protons on N, O, S and halogens are free to move, so the names are of the starting forms.", "total_charge": -1, "method": {"search": "A learned potential (OrbMol-v2), with a correction for the solvent that we fitted to DFT, searched at random for the complexes, intermediates and saddles, with protons passing directly or by way of the other molecules. It kept only paths on which the named etchant breaks the named bond, though a water may bind the centre too, and which leave the cluster's other bonds whole. So an attack by another of the molecules, on another bond or on a capping group may be faster. Most of that search ran on a quicker network that we taught to copy the potential, which then refined the lowest. All structures are closed shells, so no path by way of radicals, or of the solid's own electrons and holes, was searched.", "structures_and_vibrations": "B3LYP-D4 in PySCF, in a C-PCM continuum of water with SMD's radii (but at least 2 Å for metals), then converged the lowest candidates, followed each saddle downhill to both its ends by relaxations in short steps, and gave the vibrations, by differences of its forces. Its basis is def2-SVP on H to F, and def2-TZVP on heavier atoms without the main groups' f functions, with diffuse functions on N, chalcogens and halogens. Every structure, vibration and energy here is from DFT or beyond. ", "energies": "Final energies are single points by PySCF, in the def2-TZVPD basis with density fitting, in SMD's continuum of water at 25 °C, with SMD18's radii for Br and I and at least 2 Å for each metal. Elements past Kr have def2's scalar-relativistic core potentials, and there is no other relativity, no spin–orbit coupling and no counterpoise correction. The second continuum is C-PCM, with 1.2 times the van der Waals radii (1.32 Å for H, and at least 2.4 Å for metals) and no surface tensions. The values in a vacuum are on the same structures. There most ions with two or more negative charges don't bind their last electrons, which only the basis holds in. CCSD(T) is a composite estimate of its basis limit in a vacuum, with ωB97M-V's solvation energy added: Hartree–Fock in quadruple zeta, MP2's correlation extrapolated from triple and quadruple zeta (both by PySCF), and Psi4's DLPNO-CCSD(T) less its local MP2 in triple zeta, with its normal cut-offs, but for a tight one on pairs and looser ones on triples. The bases are jun-cc-pV(n+d)Z for H, B to F and Al to Cl, cc-pwCVnZ for the d block, and aug-cc-pwCVnZ less its highest diffuse shell for the heavier p block, with core potentials from Cu on. The d block's outer cores and the heavier p block's d shells are correlated, and other cores are frozen. On 14 small reactions of ours, the local approximation was 0.014 eV (0.6% of their mean size) from canonical CCSD(T) on average, and at most 0.04 eV (3%), and bound every complex a little too weakly. ωB97M-V was repeated in def2-QZVPPD, as a check of the basis. Psi4 repeated ωB97M-V as a second code, with PCMSolver's IEF-PCM on the same spheres, in the median of five tilings. It began from PySCF's orbitals in a small basis, and took from PySCF SMD's surface tensions and any core potentials' integrals.", "charges_and_bond_orders": "Charges, Wiberg's bond orders (both in intrinsic atomic orbitals) and frontier levels are ωB97M-V's in SMD. Atoms are numbered by their lines in that point's own structure, and angles are in degrees.", "free_energies": "A free energy adds to each method's energy the zero-point and thermal terms of a rigid rotor and harmonic oscillator, with Grimme's free-rotor entropy for soft modes, at 1 mol/L. Each state is the lowest arrangement that was found for it, with no symmetry number or entropy of conformers, so values are for one bond. Changes of conformer and of hydrogen bonds, the moves of protons away from an intermediate's centre or within the reactants' and products' complexes, and a metal's uptake of water are all taken to be fast.", "barriers_and_rates": "The barrier is the largest rise in free energy along the path, from the separate reactants, their complex, or any intermediate that is reached before that rise's top. B3LYP-D4, with estimated thermal terms, judges which minima off the path are so reached. But where such a minimum seemed deep enough to raise the barrier, and its way in lay within about 30 kJ/mol of that top, ωB97M-V at 25 °C settles it for all methods. Every method's barrier is along the path that is lowest by ωB97M-V, which needn't be its own lowest. Rates are Eyring's, with no tunnelling or recrossing. The continuum is that of pure water at 25 °C at every temperature, which is a rough stand-in for a hot or concentrated bath, and its own entropy is counted in the energy. Bringing molecules together costs a gas's entropy here, so a barrier from the separate reactants probably grows too fast with temperature, by roughly 15 kJ/mol in 100 K, and these rates give no reliable activation energy."}, "known_errors": "These calculations missed their check against measurements, in every method. On 31 measured rates of molecules in water, ωB97M-V's barriers are 13 kJ/mol (17%) off on average, which is over a hundredfold in rate. It orders 49 of 53 clearly different pairs of molecules' rates rightly, but its differences are about as far off as the measured ones are large. Against 19 etch rates of Si, Ge and their compounds, each taken as one site's barrier, it's 27 kJ/mol (30%) off, and orders only 16 of 21 clear pairs rightly, so it doesn't predict selectivities. Its 22 activation energies are 30 kJ/mol (51%) too low on average. No molecule tested an oxidation, fluoride's attack on Si, or any bond of Si or Ge but Si–O, and nothing tested HfO₂, ZrO₂, a low-k film or any III–V compound but AlN. For four reactions of fluoroborates, ωB97M-V's barriers are 16 kJ/mol (17%) off on average. In our own tests, three new searches in place of the one, with an earlier and less thorough way of following them up, moved 102 barriers by 4 kJ/mol (6%) on average, 13 of them by over 10, and by at most 26. Converging and vibrating the structures again in a triple-zeta basis on every atom moved 21 smaller cases' barriers by 1.2 kJ/mol (1.4%) on average, and by at most 4. The forces leave out the grid's response. Adding it, on a finer grid, moved 34 structures' free energies by 0.3 kJ/mol on average (0.4% of a typical barrier), and by at most 3.", "separate_reactants": {"about": "The zero of every level is the cluster alone at 1 mol/L, and the etchant together with its waters at 1 mol/L, each in the continuum.", "cluster": {"centre": "B2", "centre's_charge": 1.08, "centre's_neighbours": [{"atoms": "B2–O1", "group": "OH, which leaves", "length_ang": 1.436, "bond_order": 0.83, "charge": -0.84, "hydrogen_bonds_accepted": 0}, {"atoms": "B2–F3", "group": "F", "length_ang": 1.431, "bond_order": 0.69, "charge": -0.55, "hydrogen_bonds_accepted": 0, "angle_from_the_leaving_atom": 112}, {"atoms": "B2–F4", "group": "F", "length_ang": 1.43, "bond_order": 0.69, "charge": -0.55, "hydrogen_bonds_accepted": 0, "angle_from_the_leaving_atom": 112}, {"atoms": "B2–F5", "group": "F", "length_ang": 1.42, "bond_order": 0.69, "charge": -0.54, "hydrogen_bonds_accepted": 0, "angle_from_the_leaving_atom": 109}], "highest_filled_eV": -10.934, "lowest_empty_eV": 0.802}, "etchant_with_its_waters": {"molecules": "HF + 3 H₂O", "highest_filled_eV": -11.694}}, "mechanism": "direct: no adduct of the new group was found to lie on the path", "lowest_path_found": [{"point": "the reactants' complex", "molecules": "BHOF₃⁻ + HF + 3 H₂O", "free_energy_at_25_C_kJ_per_mol": {"ωB97M-V": 14.9, "PBE0-D3(BJ)": 12.5, "r²SCAN-D4": 8.3, "LC-ωPBE-D3(BJ)": 18.2, "CCSD(T)": 17.0, "ωB97M-V in C-PCM": 9.4}, "energy_without_thermal_terms_by_ωB97M-V_kJ_per_mol": -34.7, "centre": "B2", "centre's_charge": 1.08, "centre's_neighbours": [{"atoms": "B2–O5", "group": "OH, which leaves", "length_ang": 1.456, "bond_order": 0.74, "charge": -0.74, "hydrogen_bonds_accepted": 1}, {"atoms": "B2–F1", "group": "F", "length_ang": 1.411, "bond_order": 0.72, "charge": -0.53, "hydrogen_bonds_accepted": 0, "angle_from_the_leaving_atom": 111}, {"atoms": "B2–F3", "group": "F", "length_ang": 1.433, "bond_order": 0.68, "charge": -0.52, "hydrogen_bonds_accepted": 1, "angle_from_the_leaving_atom": 111}, {"atoms": "B2–F4", "group": "F", "length_ang": 1.408, "bond_order": 0.72, "charge": -0.52, "hydrogen_bonds_accepted": 0, "angle_from_the_leaving_atom": 109}]}, {"point": "saddle 1", "what": "Between the two ends of its descents, B2–F6 forms and B2–O5 breaks.", "unstable_mode_per_cm": "236i", "that_mode_mostly_changes": ["B2–O5", "B2–F6"], "free_energy_at_25_C_kJ_per_mol": {"ωB97M-V": 106.6, "PBE0-D3(BJ)": 117.2, "r²SCAN-D4": 104.1, "LC-ωPBE-D3(BJ)": 119.7, "CCSD(T)": 107.0, "ωB97M-V in C-PCM": 113.8}, "energy_without_thermal_terms_by_ωB97M-V_kJ_per_mol": 79.5, "centre": "B2", "centre's_charge": 1.14, "centre's_neighbours": [{"atoms": "B2–O5", "group": "OH₂, which leaves", "length_ang": 2.259, "bond_order": 0.18, "charge": -0.72, "hydrogen_bonds_accepted": 0}, {"atoms": "B2–F1", "group": "F", "length_ang": 1.334, "bond_order": 0.84, "charge": -0.45, "hydrogen_bonds_accepted": 0, "angle_from_the_leaving_atom": 91}, {"atoms": "B2–F3", "group": "F", "length_ang": 1.335, "bond_order": 0.84, "charge": -0.45, "hydrogen_bonds_accepted": 0, "angle_from_the_leaving_atom": 94}, {"atoms": "B2–F4", "group": "F", "length_ang": 1.334, "bond_order": 0.84, "charge": -0.45, "hydrogen_bonds_accepted": 0, "angle_from_the_leaving_atom": 91}, {"atoms": "B2–F6", "group": "F", "length_ang": 2.431, "bond_order": 0.12, "charge": -0.65, "hydrogen_bonds_accepted": 3, "angle_from_the_leaving_atom": 179}], "other_imaginary_modes_counted_as_real_per_cm": ["42i"]}, {"point": "the products' complex", "molecules": "BF₄⁻ + 4 H₂O", "free_energy_at_25_C_kJ_per_mol": {"ωB97M-V": -7.0, "PBE0-D3(BJ)": -4.3, "r²SCAN-D4": -9.2, "LC-ωPBE-D3(BJ)": 2.6, "CCSD(T)": -8.9, "ωB97M-V in C-PCM": -8.6}, "energy_without_thermal_terms_by_ωB97M-V_kJ_per_mol": -61.0, "centre": "B2", "centre's_charge": 1.13, "centre's_neighbours": [{"atoms": "B2–O5", "group": "OH₂, which leaves", "length_ang": 4.903, "bond_order": 0, "charge": -0.8, "hydrogen_bonds_accepted": 1}, {"atoms": "B2–F1", "group": "F", "length_ang": 1.4, "bond_order": 0.74, "charge": -0.52, "hydrogen_bonds_accepted": 0}, {"atoms": "B2–F3", "group": "F", "length_ang": 1.415, "bond_order": 0.7, "charge": -0.51, "hydrogen_bonds_accepted": 1}, {"atoms": "B2–F4", "group": "F", "length_ang": 1.414, "bond_order": 0.7, "charge": -0.51, "hydrogen_bonds_accepted": 1}, {"atoms": "B2–F6", "group": "F", "length_ang": 1.413, "bond_order": 0.71, "charge": -0.51, "hydrogen_bonds_accepted": 1}]}], "barrier": {"at_25_C_kJ_per_mol": {"ωB97M-V": 106.6, "PBE0-D3(BJ)": 117.2, "r²SCAN-D4": 104.1, "LC-ωPBE-D3(BJ)": 119.7, "CCSD(T)": 107.0, "ωB97M-V in C-PCM": 113.8}, "range_over_the_methods_kJ_per_mol": 15.6, "that_range_as_percent_of_ωB97M-V's_barrier": 15, "by_ωB97M-V_it_runs": "from the separate reactants to saddle 1", "its_parts_by_ωB97M-V_kJ_per_mol": {"energy_in_a_vacuum": 67.0, "the_continuum": 12.5, "zero_point_energy": -4.6, "thermal_enthalpy": 11.2, "minus_T_times_entropy": 20.6}, "the_same_rise_by_the_structures'_B3LYP-D4_kJ_per_mol": 116.5, "the_same_rise_in_repeats_kJ_per_mol": {"ωB97M-V/def2-QZVPPD": 104.8, "ωB97M-V by Psi4": 106.3}}, "rates": [{"celsius": 25, "barrier_by_ωB97M-V_kJ_per_mol": 106.6, "log10_of_the_rate_per_second_with_1_mol_per_L_of_etchant": {"ωB97M-V": -5.9, "PBE0-D3(BJ)": -7.7, "r²SCAN-D4": -5.4, "LC-ωPBE-D3(BJ)": -8.2, "CCSD(T)": -5.9, "ωB97M-V in C-PCM": -7.1}, "log10_of_the_dilute_rate_constant_from_the_separate_reactants_by_ωB97M-V_L_per_mol_s": -5.9}, {"celsius": 80, "barrier_by_ωB97M-V_kJ_per_mol": 112.2, "log10_of_the_rate_per_second_with_1_mol_per_L_of_etchant": {"ωB97M-V": -3.7, "PBE0-D3(BJ)": -5.3, "r²SCAN-D4": -3.4, "LC-ωPBE-D3(BJ)": -5.7, "CCSD(T)": -3.8, "ωB97M-V in C-PCM": -4.8}}], "net_reaction": {"about": "That bond's reaction with the neutral reagent, between separate molecules in the continuum with no explicit water, each at 1 mol/L but for water, which is pure. Against eight measured equilibria, ωB97M-V's net reactions are 28 kJ/mol (109%) too favourable for the four in which HF replaces a borate's OH, and 6 (47%) off on average for the rest. Against the NBS tables (Wagman et al., J. Phys. Chem. Ref. Data 11, Suppl. 2, 1982), ωB97M-V in SMD hydrates a lone HF 14 kJ/mol (43%) too weakly, and a water 4 kJ/mol (16%) too strongly, which by itself makes the side with HF too high.", "smiles": "F + O[B-](F)(F)F >> F[B-](F)(F)F + O", "free_energy_at_25_C_kJ_per_mol": {"ωB97M-V": -49.3, "PBE0-D3(BJ)": -49.4, "r²SCAN-D4": -52.0, "LC-ωPBE-D3(BJ)": -48.9, "CCSD(T)": -50.0, "ωB97M-V in C-PCM": -50.6}, "energy_without_thermal_terms_by_ωB97M-V_kJ_per_mol": -57.1}, "other_saddles_or_held_points": {"about": "These are the structures' own B3LYP-D4 energies, with no thermal terms, above the reactants' complex. None is on the paths above.", "list": [{"between": ["the reactants' complex", "an intermediate with the bond broken and nothing in its place"], "is_a_saddle": false, "energy_kJ_per_mol": 130.7, "changing_bonds_ang": ["B–O 3.10"]}, {"between": ["the products' complex", "an intermediate with the bond broken and nothing in its place"], "is_a_saddle": false, "energy_kJ_per_mol": 132.2, "changing_bonds_ang": ["B–F 3.41"]}]}, "starts_in_the_search": 8781, "series": ["F[B-:1](F)(F)[OH:2] with each etchant"], "structures_ang": {"the separate cluster": ["O -0.280 -0.860 -0.732", "B -0.067 0.294 0.095", "F -0.224 0.002 1.487", "F 1.243 0.845 -0.067", "F -1.015 1.289 -0.262", "H 0.344 -1.569 -0.522"], "the reactants' complex": ["F 0.739 -2.360 -1.855", "B 0.739 -1.983 -0.495", "F -0.622 -1.965 -0.046", "F 1.444 -2.930 0.272", "O 1.366 -0.679 -0.327", "F 1.446 0.254 1.855", "O -0.882 1.650 2.095", "O -1.986 0.534 -0.193", "O 0.133 1.231 -1.784", "H 1.411 -0.178 0.884", "H -1.662 0.964 0.635", "H -0.010 1.197 2.060", "H 0.974 0.012 -0.926", "H -0.724 1.065 -1.315", "H -1.660 -0.383 -0.123", "H -0.028 0.984 -2.707", "H -0.678 2.590 1.971"], "saddle 1": ["F -0.096 -0.043 1.719", "B 0.282 -0.797 0.685", "F 1.493 -0.630 0.149", "F -0.593 -1.621 0.104", "O 0.965 -2.439 2.078", "F -0.505 0.966 -0.793", "O 0.371 0.097 -3.079", "O 0.873 2.959 0.143", "O -3.054 0.858 -0.323", "H 1.682 -2.139 2.661", "H 0.338 2.190 -0.197", "H 0.049 0.425 -2.194", "H 1.349 -3.185 1.590", "H -2.074 0.882 -0.507", "H 0.929 2.816 1.099", "H -3.263 -0.082 -0.231", "H 1.254 -0.258 -2.903"], "the products' complex": ["F 0.298 -1.255 -3.512", "B 0.360 -0.743 -2.210", "F -0.652 0.229 -2.034", "F 0.168 -1.789 -1.278", "O -1.775 0.094 2.123", "F 1.623 -0.148 -1.989", "O 1.768 1.051 0.665", "O -0.849 1.939 0.265", "O 0.527 -1.301 1.528", "H 1.945 0.714 -0.231", "H -2.549 -0.408 1.826", "H 0.887 1.487 0.572", "H 1.057 -0.490 1.339", "H -0.889 1.444 -0.573", "H -1.271 1.333 0.920", "H -1.002 -0.500 1.953", "H 0.355 -1.656 0.637"]}, "run_times": ["search by a learned potential (OrbMol-v2) plus a model of solvation, 2 runs (11 to 17 atoms): 238 to 1,162 s each on 16 vCPUs (AMD EPYC).", "convergence of saddles, with the descents to their ends, by B3LYP-D4 in C-PCM water, in PySCF, 3 runs (17 atoms): 804 to 940 s each on 4 vCPUs (AMD EPYC).", "relaxation of the lowest candidates by B3LYP-D4 in C-PCM water, in PySCF, 7 runs (2 to 17 atoms): 12 to 733 s each on 4 vCPUs (AMD EPYC).", "vibrations by B3LYP-D4 in C-PCM water, in PySCF, 3 runs (17 atoms): 170 to 244 s each on 16 vCPUs (AMD EPYC, Intel Xeon).", "search by a learned potential (OrbMol-v2) plus a model of solvation, 4 runs (2 to 6 atoms): 10 to 22 s each on 4 vCPUs (AMD EPYC).", "vibrations by B3LYP-D4 in C-PCM water, in PySCF, 5 runs (2 to 11 atoms): 7 to 113 s each on 4 vCPUs (AMD EPYC).", "def2-TZVPD single points in PySCF, in four functionals in SMD water, and in ωB97M-V also in C-PCM and a vacuum, 8 runs (2 to 17 atoms): 11 to 300 s each on 4 vCPUs (AMD EPYC, Intel Xeon).", "ωB97M-V/def2-QZVPPD single point in SMD water, in PySCF, 3 runs (17 atoms): 115 to 153 s each on 8 vCPUs (AMD EPYC).", "ωB97M-V/def2-QZVPPD single point in SMD water, in PySCF, 2 runs (6 to 11 atoms): 24 to 45 s each on 4 vCPUs (AMD EPYC, Intel Xeon)."]}